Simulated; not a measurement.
{"series": "On surfaces of AlF₃, SOCl₂ hands one Cl to a metal atom, and leaves with one of the surface's halogen atoms", "what_changes": "the face or the site", "about": "These values are gathered from the members' own records, and the series may have further members that aren't given here. A pair of members is compared in the methods that have both. The methods disagree on it if two put it in opposite orders, each by more than any stated margin, and it's otherwise too close to tell if one is within that margin. Signs are counted likewise. A percentage is null where the mean size is within the margin. Agreement between methods doesn't show that they're right.", "quantities": [{"quantity": "the barrier from the lowest earlier minimum on the surface to the saddle, in eV", "methods_and_checks": ["A model of a step in thermal atomic layer etching. Materials and reagents are varied systematically, so this pair needn't be a known or workable etch. A star marks what is bound to the surface. Each gas is the one written molecule, though some would condense or form dimers, as those of Al and Ga do strongly. Plane-wave PAW DFT on slabs in the DFT code, with no zero-point terms. A learned potential proposed the structures, r²SCAN+rVV10 converged them, and any other method is a single point on those. This sort missed our check against the temperatures at which chlorosilanes begin to exchange Cl for F on fluoride powders, which tests only an order. Over 14 cases, the path's highest point over the free reagent in r²SCAN+rVV10 put 16 of 22 like pairs (73%) in the measured order, where the mark was 75% and chance gives 50%. No other reagent or sort of surface was tested. Si(CH₃)₄, which doesn't react, lay above SiCl₄ on 5 of the 5 fluorides that have both values, where the mark was 5 of 6. No single step's measured barrier was found. RPBE has no dispersion term, so can put a state that dispersion binds, as it does a large adsorbed molecule, far too high. The methods' agreement is therefore also counted without it. A search with twice the effort and another seed led DFT to a highest saddle or a product over 0.1 eV lower in 8 of 28 repeated cases (by up to 1.19 eV), and to another sort of outcome in 3. On bare oxides alone, it found a lower one in 4 of 7. "], "members": [{"member": "α-AlF₃(01-12) at its fivefold site", "note": "F* + SOCl₂ → Cl* + SOFCl. S goes to a terminal F that isn't bonded to that Al atom. In r²SCAN+rVV10 this path's own products lie 0.2 eV above the saddle. No path was converged up to one of its minima, so a higher saddle may lie there. In r²SCAN+rVV10 another proposed path, which wasn't followed, has a saddle 0.6 eV lower. Once the gas had left, the ligand moved to another atom. Its own record lists a doubt. It counts from the gas bound at another site.", "r²SCAN+rVV10": 1.58, "HSE06-D3(BJ)": 1.75, "rev-vdW-DF2": 1.44, "RPBE": 1.42}, {"member": "α-AlF₃(01-12) at its sixfold site", "note": "F* + SOCl₂ → Cl* + SOFCl. S goes to a terminal F of the same Al atom. In r²SCAN+rVV10 this path's own products lie 0.8 eV above the saddle. Its path's highest saddle is another motion's."}, {"member": "α-AlF₃(01-12) with one added AlF₃ unit", "note": "F* + SOCl₂ → Cl* + SOFCl. S goes to a bridging F of the same Al atom. In r²SCAN+rVV10 another proposed path, which wasn't followed, has a saddle 0.9 eV lower. Its own record lists a doubt. It counts from the gas bound at another site. ", "r²SCAN+rVV10": 2.7, "HSE06-D3(BJ)": 2.77, "rev-vdW-DF2": 2.52, "RPBE": 2.46, "ωB97M-V": 2.65}], "agreement": {"margin": 0.03, "all methods but RPBE": {"on_each_member's_sign": {"agree": 2, "disagree": 0}, "on_each_pair's_order": {"agree": 1, "disagree": 0}}, "all methods": {"on_each_member's_sign": {"agree": 2, "disagree": 0}, "on_each_pair's_order": {"agree": 1, "disagree": 0}}, "HSE06-D3(BJ) against r²SCAN+rVV10": {"on_each_member's_sign": {"agree": 2, "disagree": 0}, "on_each_pair's_order": {"agree": 1, "disagree": 0}, "mean_difference": 0.12, "mean_absolute_difference_as_percent_of_the_mean_size": 5.6, "mean_absolute_difference_in_changes_between_members_as_percent_of_their_mean_size": 8.9}, "rev-vdW-DF2 against r²SCAN+rVV10": {"on_each_member's_sign": {"agree": 2, "disagree": 0}, "on_each_pair's_order": {"agree": 1, "disagree": 0}, "mean_difference": -0.16, "mean_absolute_difference_as_percent_of_the_mean_size": 7.5, "mean_absolute_difference_in_changes_between_members_as_percent_of_their_mean_size": 3.6}, "RPBE against r²SCAN+rVV10": {"on_each_member's_sign": {"agree": 2, "disagree": 0}, "on_each_pair's_order": {"agree": 1, "disagree": 0}, "mean_difference": -0.2, "mean_absolute_difference_as_percent_of_the_mean_size": 9.3, "mean_absolute_difference_in_changes_between_members_as_percent_of_their_mean_size": 7.1}}}, {"quantity": "the largest rise on the whole way from the reactants to the products, any desorption included, in eV", "methods_and_checks": ["A model of a step in thermal atomic layer etching. Materials and reagents are varied systematically, so this pair needn't be a known or workable etch. A star marks what is bound to the surface. Each gas is the one written molecule, though some would condense or form dimers, as those of Al and Ga do strongly. Plane-wave PAW DFT on slabs in the DFT code, with no zero-point terms. A learned potential proposed the structures, r²SCAN+rVV10 converged them, and any other method is a single point on those. This sort missed our check against the temperatures at which chlorosilanes begin to exchange Cl for F on fluoride powders, which tests only an order. Over 14 cases, the path's highest point over the free reagent in r²SCAN+rVV10 put 16 of 22 like pairs (73%) in the measured order, where the mark was 75% and chance gives 50%. No other reagent or sort of surface was tested. Si(CH₃)₄, which doesn't react, lay above SiCl₄ on 5 of the 5 fluorides that have both values, where the mark was 5 of 6. No single step's measured barrier was found. RPBE has no dispersion term, so can put a state that dispersion binds, as it does a large adsorbed molecule, far too high. The methods' agreement is therefore also counted without it. A search with twice the effort and another seed led DFT to a highest saddle or a product over 0.1 eV lower in 8 of 28 repeated cases (by up to 1.19 eV), and to another sort of outcome in 3. On bare oxides alone, it found a lower one in 4 of 7. "], "members": [{"member": "α-AlF₃(01-12) at its fivefold site", "note": "F* + SOCl₂ → Cl* + SOFCl. S goes to a terminal F that isn't bonded to that Al atom. In r²SCAN+rVV10 this path's own products lie 0.2 eV above the saddle. No path was converged up to one of its minima, so a higher saddle may lie there. In r²SCAN+rVV10 another proposed path, which wasn't followed, has a saddle 0.6 eV lower. Once the gas had left, the ligand moved to another atom. Its own record lists a doubt. It counts from the gas bound at another site.", "r²SCAN+rVV10": 1.81, "HSE06-D3(BJ)": 1.75, "rev-vdW-DF2": 1.61, "RPBE": 1.42}, {"member": "α-AlF₃(01-12) at its sixfold site", "note": "F* + SOCl₂ → Cl* + SOFCl. S goes to a terminal F of the same Al atom. In r²SCAN+rVV10 this path's own products lie 0.8 eV above the saddle. Its own record lists a doubt.", "r²SCAN+rVV10": 1.82, "HSE06-D3(BJ)": 1.7, "rev-vdW-DF2": 1.62, "RPBE": 1.02, "ωB97M-V": 1.76}, {"member": "α-AlF₃(01-12) with one added AlF₃ unit", "note": "F* + SOCl₂ → Cl* + SOFCl. S goes to a bridging F of the same Al atom. In r²SCAN+rVV10 another proposed path, which wasn't followed, has a saddle 0.9 eV lower. Its own record lists a doubt. It counts from the gas bound at another site.", "r²SCAN+rVV10": 2.7, "HSE06-D3(BJ)": 2.77, "rev-vdW-DF2": 2.52, "RPBE": 2.46, "ωB97M-V": 2.65}], "agreement": {"margin": 0.03, "all methods but RPBE": {"on_each_member's_sign": {"agree": 3, "disagree": 0}, "on_each_pair's_order": {"agree": 2, "disagree": 0, "too_close_to_tell": 1}}, "all methods": {"on_each_member's_sign": {"agree": 3, "disagree": 0}, "on_each_pair's_order": {"agree": 2, "disagree": 0, "too_close_to_tell": 1}}, "HSE06-D3(BJ) against r²SCAN+rVV10": {"on_each_member's_sign": {"agree": 3, "disagree": 0}, "on_each_pair's_order": {"agree": 2, "disagree": 0, "too_close_to_tell": 1}, "mean_difference": -0.0367, "mean_absolute_difference_as_percent_of_the_mean_size": 3.9, "mean_absolute_difference_in_changes_between_members_as_percent_of_their_mean_size": 21.3}, "rev-vdW-DF2 against r²SCAN+rVV10": {"on_each_member's_sign": {"agree": 3, "disagree": 0}, "on_each_pair's_order": {"agree": 2, "disagree": 0, "too_close_to_tell": 1}, "mean_difference": -0.193, "mean_absolute_difference_as_percent_of_the_mean_size": 9.2, "mean_absolute_difference_in_changes_between_members_as_percent_of_their_mean_size": 2.2}, "ωB97M-V against r²SCAN+rVV10": {"on_each_member's_sign": {"agree": 2, "disagree": 0}, "on_each_pair's_order": {"agree": 1, "disagree": 0}, "mean_difference": -0.055, "mean_absolute_difference_as_percent_of_the_mean_size": 2.4, "mean_absolute_difference_in_changes_between_members_as_percent_of_their_mean_size": 1.1}, "RPBE against r²SCAN+rVV10": {"on_each_member's_sign": {"agree": 3, "disagree": 0}, "on_each_pair's_order": {"agree": 2, "disagree": 0, "too_close_to_tell": 1}, "mean_difference": -0.477, "mean_absolute_difference_as_percent_of_the_mean_size": 22.6, "mean_absolute_difference_in_changes_between_members_as_percent_of_their_mean_size": 62.9}}}, {"quantity": "the saddle's energy from the gas, in eV", "methods_and_checks": ["A model of a step in thermal atomic layer etching. Materials and reagents are varied systematically, so this pair needn't be a known or workable etch. A star marks what is bound to the surface. Each gas is the one written molecule, though some would condense or form dimers, as those of Al and Ga do strongly. Plane-wave PAW DFT on slabs in the DFT code, with no zero-point terms. A learned potential proposed the structures, r²SCAN+rVV10 converged them, and any other method is a single point on those. This sort missed our check against the temperatures at which chlorosilanes begin to exchange Cl for F on fluoride powders, which tests only an order. Over 14 cases, the path's highest point over the free reagent in r²SCAN+rVV10 put 16 of 22 like pairs (73%) in the measured order, where the mark was 75% and chance gives 50%. No other reagent or sort of surface was tested. Si(CH₃)₄, which doesn't react, lay above SiCl₄ on 5 of the 5 fluorides that have both values, where the mark was 5 of 6. No single step's measured barrier was found. RPBE has no dispersion term, so can put a state that dispersion binds, as it does a large adsorbed molecule, far too high. The methods' agreement is therefore also counted without it. A search with twice the effort and another seed led DFT to a highest saddle or a product over 0.1 eV lower in 8 of 28 repeated cases (by up to 1.19 eV), and to another sort of outcome in 3. On bare oxides alone, it found a lower one in 4 of 7. "], "members": [{"member": "α-AlF₃(01-12) at its fivefold site", "note": "F* + SOCl₂ → Cl* + SOFCl. S goes to a terminal F that isn't bonded to that Al atom. In r²SCAN+rVV10 this path's own products lie 0.2 eV above the saddle. No path was converged up to one of its minima, so a higher saddle may lie there. In r²SCAN+rVV10 another proposed path, which wasn't followed, has a saddle 0.6 eV lower. Once the gas had left, the ligand moved to another atom. Its own record lists a doubt.", "r²SCAN+rVV10": 0.07, "HSE06-D3(BJ)": 0.29, "rev-vdW-DF2": 0.19, "RPBE": 1.05}, {"member": "α-AlF₃(01-12) at its sixfold site", "note": "F* + SOCl₂ → Cl* + SOFCl. S goes to a terminal F of the same Al atom. In r²SCAN+rVV10 this path's own products lie 0.8 eV above the saddle. Its path's highest saddle is another motion's."}, {"member": "α-AlF₃(01-12) with one added AlF₃ unit", "note": "F* + SOCl₂ → Cl* + SOFCl. S goes to a bridging F of the same Al atom. In r²SCAN+rVV10 another proposed path, which wasn't followed, has a saddle 0.9 eV lower. Its own record lists a doubt. ", "r²SCAN+rVV10": 1.19, "HSE06-D3(BJ)": 1.31, "rev-vdW-DF2": 1.28, "RPBE": 2.14, "ωB97M-V": 1.05}], "agreement": {"margin": 0.03, "all methods but RPBE": {"on_each_member's_sign": {"agree": 2, "disagree": 0}, "on_each_pair's_order": {"agree": 1, "disagree": 0}}, "all methods": {"on_each_member's_sign": {"agree": 2, "disagree": 0}, "on_each_pair's_order": {"agree": 1, "disagree": 0}}, "HSE06-D3(BJ) against r²SCAN+rVV10": {"on_each_member's_sign": {"agree": 2, "disagree": 0}, "on_each_pair's_order": {"agree": 1, "disagree": 0}, "mean_difference": 0.17, "mean_absolute_difference_as_percent_of_the_mean_size": 27.0, "mean_absolute_difference_in_changes_between_members_as_percent_of_their_mean_size": 8.9}, "rev-vdW-DF2 against r²SCAN+rVV10": {"on_each_member's_sign": {"agree": 2, "disagree": 0}, "on_each_pair's_order": {"agree": 1, "disagree": 0}, "mean_difference": 0.105, "mean_absolute_difference_as_percent_of_the_mean_size": 16.7, "mean_absolute_difference_in_changes_between_members_as_percent_of_their_mean_size": 2.7}, "RPBE against r²SCAN+rVV10": {"on_each_member's_sign": {"agree": 2, "disagree": 0}, "on_each_pair's_order": {"agree": 1, "disagree": 0}, "mean_difference": 0.965, "mean_absolute_difference_as_percent_of_the_mean_size": 153.2, "mean_absolute_difference_in_changes_between_members_as_percent_of_their_mean_size": 2.7}}}, {"quantity": "the adsorption energy, in eV", "methods_and_checks": ["A model of a step in thermal atomic layer etching. Materials and reagents are varied systematically, so this pair needn't be a known or workable etch. A star marks what is bound to the surface. Each gas is the one written molecule, though some would condense or form dimers, as those of Al and Ga do strongly. Plane-wave PAW DFT on slabs in the DFT code, with no zero-point terms. A learned potential proposed the structures, r²SCAN+rVV10 converged them, and any other method is a single point on those. This sort missed our check against the temperatures at which chlorosilanes begin to exchange Cl for F on fluoride powders, which tests only an order. Over 14 cases, the path's highest point over the free reagent in r²SCAN+rVV10 put 16 of 22 like pairs (73%) in the measured order, where the mark was 75% and chance gives 50%. No other reagent or sort of surface was tested. Si(CH₃)₄, which doesn't react, lay above SiCl₄ on 5 of the 5 fluorides that have both values, where the mark was 5 of 6. No single step's measured barrier was found. RPBE has no dispersion term, so can put a state that dispersion binds, as it does a large adsorbed molecule, far too high. The methods' agreement is therefore also counted without it. A search with twice the effort and another seed led DFT to a highest saddle or a product over 0.1 eV lower in 8 of 28 repeated cases (by up to 1.19 eV), and to another sort of outcome in 3. On bare oxides alone, it found a lower one in 4 of 7. "], "members": [{"member": "α-AlF₃(01-12) at its fivefold site", "note": "F* + SOCl₂ → Cl* + SOFCl. Once the gas had left, the ligand moved to another atom. Its own record lists a doubt.", "r²SCAN+rVV10": -1.51, "HSE06-D3(BJ)": -1.46, "rev-vdW-DF2": -1.25, "RPBE": -0.37}, {"member": "α-AlF₃(01-12) at its sixfold site", "note": "F* + SOCl₂ → Cl* + SOFCl. Its own record lists a doubt.", "r²SCAN+rVV10": -1.52, "HSE06-D3(BJ)": -1.47, "rev-vdW-DF2": -1.26, "RPBE": -0.41, "ωB97M-V": -1.61}, {"member": "α-AlF₃(01-12) with one added AlF₃ unit", "note": "F* + SOCl₂ → Cl* + SOFCl. Its own record lists a doubt.", "r²SCAN+rVV10": -1.51, "HSE06-D3(BJ)": -1.46, "rev-vdW-DF2": -1.24, "RPBE": -0.33, "ωB97M-V": -1.59}], "agreement": {"margin": 0.03, "all methods but RPBE": {"on_each_member's_sign": {"agree": 3, "disagree": 0}, "on_each_pair's_order": {"agree": 0, "disagree": 0, "too_close_to_tell": 3}}, "all methods": {"on_each_member's_sign": {"agree": 3, "disagree": 0}, "on_each_pair's_order": {"agree": 0, "disagree": 0, "too_close_to_tell": 3}}, "HSE06-D3(BJ) against r²SCAN+rVV10": {"on_each_member's_sign": {"agree": 3, "disagree": 0}, "on_each_pair's_order": {"agree": 0, "disagree": 0, "too_close_to_tell": 3}, "mean_difference": 0.05, "mean_absolute_difference_as_percent_of_the_mean_size": 3.3, "mean_absolute_difference_in_changes_between_members_as_percent_of_their_mean_size": null}, "rev-vdW-DF2 against r²SCAN+rVV10": {"on_each_member's_sign": {"agree": 3, "disagree": 0}, "on_each_pair's_order": {"agree": 0, "disagree": 0, "too_close_to_tell": 3}, "mean_difference": 0.263, "mean_absolute_difference_as_percent_of_the_mean_size": 17.4, "mean_absolute_difference_in_changes_between_members_as_percent_of_their_mean_size": null}, "ωB97M-V against r²SCAN+rVV10": {"on_each_member's_sign": {"agree": 2, "disagree": 0}, "on_each_pair's_order": {"agree": 0, "disagree": 0, "too_close_to_tell": 1}, "mean_difference": -0.085, "mean_absolute_difference_as_percent_of_the_mean_size": 5.6, "mean_absolute_difference_in_changes_between_members_as_percent_of_their_mean_size": null}, "RPBE against r²SCAN+rVV10": {"on_each_member's_sign": {"agree": 3, "disagree": 0}, "on_each_pair's_order": {"agree": 0, "disagree": 0, "too_close_to_tell": 3}, "mean_difference": 1.14, "mean_absolute_difference_as_percent_of_the_mean_size": 75.6, "mean_absolute_difference_in_changes_between_members_as_percent_of_their_mean_size": null}}}, {"quantity": "the reaction energy, in eV", "methods_and_checks": ["A model of a step in thermal atomic layer etching. Materials and reagents are varied systematically, so this pair needn't be a known or workable etch. A star marks what is bound to the surface. Each gas is the one written molecule, though some would condense or form dimers, as those of Al and Ga do strongly. Plane-wave PAW DFT on slabs in the DFT code, with no zero-point terms. A learned potential proposed the structures, r²SCAN+rVV10 converged them, and any other method is a single point on those. This sort missed our check against the temperatures at which chlorosilanes begin to exchange Cl for F on fluoride powders, which tests only an order. Over 14 cases, the path's highest point over the free reagent in r²SCAN+rVV10 put 16 of 22 like pairs (73%) in the measured order, where the mark was 75% and chance gives 50%. No other reagent or sort of surface was tested. Si(CH₃)₄, which doesn't react, lay above SiCl₄ on 5 of the 5 fluorides that have both values, where the mark was 5 of 6. No single step's measured barrier was found. RPBE has no dispersion term, so can put a state that dispersion binds, as it does a large adsorbed molecule, far too high. The methods' agreement is therefore also counted without it. A search with twice the effort and another seed led DFT to a highest saddle or a product over 0.1 eV lower in 8 of 28 repeated cases (by up to 1.19 eV), and to another sort of outcome in 3. On bare oxides alone, it found a lower one in 4 of 7. "], "members": [{"member": "α-AlF₃(01-12) at its fivefold site", "note": "F* + SOCl₂ → Cl* + SOFCl. Once the gas had left, the ligand moved to another atom. A first search with the ligand held on the reacting atom put it 0.6 eV higher in r²SCAN+rVV10. Its own record lists a doubt.", "r²SCAN+rVV10": 0.3, "HSE06-D3(BJ)": 0.23, "rev-vdW-DF2": 0.36, "RPBE": 0.43}, {"member": "α-AlF₃(01-12) at its sixfold site", "note": "F* + SOCl₂ → Cl* + SOFCl. Its own record lists a doubt.", "r²SCAN+rVV10": 0.3, "HSE06-D3(BJ)": 0.23, "rev-vdW-DF2": 0.36, "RPBE": 0.43, "ωB97M-V": 0.15}, {"member": "α-AlF₃(01-12) with one added AlF₃ unit", "note": "F* + SOCl₂ → Cl* + SOFCl. The surface after is in the lowest form that was found with the ligand on that atom, and not the path's own. Its own record lists a doubt.", "r²SCAN+rVV10": 0.26, "rev-vdW-DF2": 0.33, "RPBE": 0.32, "HSE06-D3(BJ)": 0.21, "ωB97M-V": 0.13}], "agreement": {"margin": 0.03, "all methods but RPBE": {"on_each_member's_sign": {"agree": 3, "disagree": 0}, "on_each_pair's_order": {"agree": 0, "disagree": 0, "too_close_to_tell": 3}}, "all methods": {"on_each_member's_sign": {"agree": 3, "disagree": 0}, "on_each_pair's_order": {"agree": 0, "disagree": 0, "too_close_to_tell": 3}}, "HSE06-D3(BJ) against r²SCAN+rVV10": {"on_each_member's_sign": {"agree": 3, "disagree": 0}, "on_each_pair's_order": {"agree": 0, "disagree": 0, "too_close_to_tell": 3}, "mean_difference": -0.0633, "mean_absolute_difference_as_percent_of_the_mean_size": 22.1, "mean_absolute_difference_in_changes_between_members_as_percent_of_their_mean_size": null}, "rev-vdW-DF2 against r²SCAN+rVV10": {"on_each_member's_sign": {"agree": 3, "disagree": 0}, "on_each_pair's_order": {"agree": 0, "disagree": 0, "too_close_to_tell": 3}, "mean_difference": 0.0633, "mean_absolute_difference_as_percent_of_the_mean_size": 22.1, "mean_absolute_difference_in_changes_between_members_as_percent_of_their_mean_size": null}, "ωB97M-V against r²SCAN+rVV10": {"on_each_member's_sign": {"agree": 2, "disagree": 0}, "on_each_pair's_order": {"agree": 0, "disagree": 0, "too_close_to_tell": 1}, "mean_difference": -0.14, "mean_absolute_difference_as_percent_of_the_mean_size": 50.0, "mean_absolute_difference_in_changes_between_members_as_percent_of_their_mean_size": 50.0}, "RPBE against r²SCAN+rVV10": {"on_each_member's_sign": {"agree": 3, "disagree": 0}, "on_each_pair's_order": {"agree": 2, "disagree": 0, "too_close_to_tell": 1}, "mean_difference": 0.107, "mean_absolute_difference_as_percent_of_the_mean_size": 37.2, "mean_absolute_difference_in_changes_between_members_as_percent_of_their_mean_size": null}}}]}